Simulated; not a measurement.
{"formula": "Sc2GeO5", "space_group": "C2/c", "property": "Seebeck coefficient against doping and temperature", "of": {"carriers": "holes"}, "method": {"name": "Boltzmann equation at a constant relaxation time, on HSE06's bands with spin–orbit coupling, as our own script fitted them to its levels and r²SCAN's", "program": "The DFT code and BoltzTraP2 26.3.1", "known_error": "In our only tests with gaps over 1 eV in r²SCAN, on three oxides and TiCoSb, whose gaps reach 2.2 eV, it fell short of all 14 measured coefficients, typically by a third. Our checks add no k-points between the lines that a note describes, so a value can occasionally be off by several times what they show, above all where many bands cross near an edge, as in a supercell."}, "notes": ["Each mass is that of one parabolic band with as many holes and the same conductivity or Seebeck coefficient.", "While one sign of carrier conducts, the coefficient depends on how the relaxation time changes with energy, and not on its length. The second set of values has scattering in proportion to the density of states, which in doped crystals missed measurements by more, nearly always falling short, and sometimes had the wrong sign.", "The highest power factor is sought among the dopings of 10¹⁷ to 10²¹ per cm³ that give the coefficient the carriers' own sign, and leave the Fermi level within 0.5 eV of the gap.", "Doping only moves the Fermi level in the static crystal's bands, which is crude at 10²¹ per cm³. Phonon drag and polarons are left out, and whether the crystal can be so doped or so heated isn't calculated.", "The remaining notes are on the crystal's structure and ground state.", "The gap in r²SCAN is typically 20 to 30% too narrow, by our tests."], "caution": "Some of these results are doubtful; see the notes after them.", "structure": {"cell": {"a": 10.918, "b": 10.491, "c": 10.655, "beta": 93.48}, "sites": [["Sc", "8f", 0.0113, 0.1405, 0.4299], ["Sc", "8f", 0.1548, 0.3512, 0.9382], ["Sc", "8f", 0.1767, 0.3152, 0.2454], ["Ge", "4e", 0, 0.8564, 0.25], ["Ge", "8f", 0.1674, 0.3938, 0.544], ["O", "4e", 0, 0.237, 0.25], ["O", "8f", 0.0128, 0.0482, 0.6149], ["O", "8f", 0.0319, 0.3065, 0.5466], ["O", "8f", 0.1366, 0.2305, 0.7805], ["O", "8f", 0.1537, 0.4557, 0.1135], ["O", "8f", 0.1663, 0.2026, 0.075], ["O", "8f", 0.1761, 0.4536, 0.3881], ["O", "8f", 0.1971, 0.1775, 0.3962]], "relaxed_in": "r²SCAN", "starting_structure": "a calculated one from the Materials Project"}, "values": {"net_doping_per_cm3": [1e+18, 1e+19, 1e+20, 1e+21], "seebeck_coefficient_microvolt_per_K": {"300 K": [671, 473, 274, 74], "600 K": [717, 519, 320, 119], "900 K": [753, 555, 356, 158]}, "seebeck_coefficient_with_scattering_by_density_of_states_microvolt_per_K": {"300 K": [654, 456, 258, 57], "600 K": [700, 501, 302, 98], "900 K": [731, 533, 334, 132]}, "seebeck_coefficient_by_axis_microvolt_per_K": {"best conducting": {"300 K": [672, 474, 275, 75], "600 K": [717, 518, 320, 117], "900 K": [748, 550, 351, 151]}, "second": {"300 K": [669, 470, 271, 67], "600 K": [715, 517, 318, 118], "900 K": [760, 562, 364, 170]}, "third": {"300 K": [677, 479, 282, null], "600 K": [752, 554, 357, 169], "900 K": [828, 630, 433, 248]}}, "conductivity_over_relaxation_time_1e18_per_ohm_m_s": {"300 K": [0.011, 0.11, 1.1, 8.7], "600 K": [0.0076, 0.076, 0.75, 6.1], "900 K": [0.0052, 0.052, 0.51, 4.2]}, "conductivity_over_relaxation_time_by_axis_1e18_per_ohm_m_s": {"best conducting": {"300 K": [0.024, 0.24, 2.4, 20], "600 K": [0.017, 0.17, 1.7, 14], "900 K": [0.012, 0.12, 1.1, 9.4]}, "second": {"300 K": [0.0076, 0.076, 0.75, 6.1], "600 K": [0.0053, 0.053, 0.52, 4.1], "900 K": [0.0036, 0.036, 0.36, 3.0]}, "third": {"300 K": [0.0005, 0.005, 0.049, 0.45], "600 K": [0.00042, 0.0042, 0.041, 0.37], "900 K": [0.00036, 0.0036, 0.036, 0.34]}}, "fermi_level_below_the_valence_band_top_eV": {"300 K": [-0.15, -0.09, -0.03, 0.07], "600 K": [-0.34, -0.23, -0.1, 0.04], "900 K": [-0.56, -0.39, -0.21, -0.01]}, "conductivity_mass_in_electron_masses": {"300 K": [2.6, 2.7, 2.7, 3.2], "600 K": [3.7, 3.7, 3.8, 4.6], "900 K": [5.4, 5.4, 5.5, 6.6]}, "seebeck_mass_in_electron_masses": {"300 K": [4.0, 4.0, 3.8, 2.5], "600 K": [2.8, 2.8, 2.8, 2.2], "900 K": [2.5, 2.5, 2.5, 2.2]}, "highest_power_factor_over_relaxation_time_1e10_W_per_m_K2_s": {"300 K": 9.8, "600 K": 11, "900 K": 11}, "doping_at_that_power_factor_per_cm3": {"300 K": 3e+20, "600 K": 4e+20, "900 K": 6e+20}, "seebeck_coefficient_at_that_power_factor_microvolt_per_K": {"300 K": 181, "600 K": 193, "900 K": 198}, "gap_of_these_bands_eV": 6.18}, "ground_state": {"method": "r²SCAN", "program": "dft", "energy_above_hull_meV_per_atom": 0, "magnetic_order": "none"}, "notes_on_the_results": {"notes": ["The bands are r²SCAN's, corrected by a fit to HSE06's own levels at 35 k-points. Near the edges the fit misses a point that is left out of it by about 6 meV, on average.", "The bands have a gap of 6.18 eV, against a gap of 4.94 eV in r²SCAN with spin–orbit coupling.", "Within 0.3 eV of their top, the valence bands have maxima at the zone-boundary point k = (1, 0, 0) (one valley) and at the zone-boundary point k = (1, 0, −0.5) (one valley, 0.27 eV lower). Here k is in the reciprocal axes of the conventional cell. Valleys with a barrier of under 15 meV between them count as one. Where two bands cross, the interpolation can make the crossing look like a valley.", "The sums count the calculated bands' states within 1.2 eV of the band edges, with BoltzTraP2's limit on the Fermi function's argument (fd._FD_XMAX) set to 60. For the second set, our script finds the mean squared velocity at each energy in bins of 0.005 meV, on up to eight randomly shifted k-meshes.", "BoltzTraP2 interpolated the bands from 399 k-points that symmetry leaves distinct, and misses further points near the edges by about 1 meV. The crystal's lattice planes lie up to 10.6 Å apart, so each k-point near a band edge was put on a line of 12 across the zone, at right angles to those planes. As a check, the sums were repeated with lines of half as many, and with a Fourier series that is smoother from one line to the next, each time with other random shifts. That changes the given tables of Seebeck coefficients and conductivities by 3% or less, with a coefficient's size taken as at least 86 μV/K and at most 500. Any that it changes by over 5%, or doesn't give, is null, as is an axis's coefficient wherever its conductivity is. So is any mass or power factor that rests on one, or itself changes by over 10%, or whose best doping isn't settled.", "The values without an axis are for grains of all orientations side by side. In so low a symmetry the axes are the conductivity's principal ones, which are found anew at each doping and temperature. It can conduct under 5% as well along the third as it does at best, so the coefficient there is of little use.", "The remaining notes are on the crystal's structure and ground state.", "Learned potentials relaxed some other structures of this formula and put them higher, and DFT didn't calculate them, so one may still be lower."]}, "run_times": {"this_property": ["r²SCAN+SOC single point with band energies, 7 runs (48 atoms, 18 k-points): from 32 s (bands at 4 k-points) to 97 s (bands at 34 k-points) on 16 vCPUs (AMD EPYC), summing to 8.6 min.", "Gaussian-process model of a hybrid's correction to the bands, 3 runs: 1 to 3 s each on 4 vCPUs (AMD EPYC), summing to 5 s.", "HSE06+SOC single point with band energies, 5 runs (48 atoms, 8 k-points, bands at 6 k-points, light settings): 13 min each on 8 vCPUs (AMD EPYC), summing to 65 min.", "r²SCAN+SOC single point with band energies, 9 runs (48 atoms, 18 k-points): from 2.3 min (bands at 33 k-points) to 7.9 min (bands at 32 k-points) on 16 vCPUs (Intel Xeon), summing to 40 min.", "BoltzTraP2, band interpolation and Boltzmann transport, 3 runs (48 atoms, 46 bands): from 33 s (399 irreducible k-points) to 38 s (252 irreducible k-points) on 4 vCPUs (AMD EPYC), summing to 1.8 min.", "BoltzTraP2, band interpolation and search for valleys (48 atoms, 46 bands, 116 irreducible k-points): 2 s on 4 vCPUs (AMD EPYC).", "Together these used 22 vCPU-hours."]}}